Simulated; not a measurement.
{"formula": "Sc3AsTe3", "space_group": "P6_3/m", "property": "plasma frequency and Fermi velocity", "method": {"name": "r²SCAN+rVV10", "program": "The DFT code and BoltzTraP2 26.3.1", "known_error": "In our tests on 28 metals, its plasma frequencies missed the measured ones by 13% in the median and were mostly too high, most of all in the magnets Fe and FeSn, at 1.7 and 2.6 times the measured."}, "notes": ["BoltzTraP2 interpolated the bands from 8601 irreducible k-points. The sums over the Fermi surface are at 300 K, without spin–orbit coupling. The plasma frequency is Drude's, unscreened. All electrons are taken to have one mean free path λ, which isn't calculated. Correlations that make electrons heavier are left out."], "caution": "Some of these results are doubtful; see the notes after them.", "values": {"plasma_frequency_eV": 0.82, "rms_fermi_velocity_1e5_m_per_s": 3.24, "resistivity_times_mean_free_path_1e-16_ohm_m2": 299, "lowest_plasma_frequency_eV": 0.43, "highest_plasma_frequency_eV": 1.28, "resistivity_times_mean_free_path_along_best_axis_1e-16_ohm_m2": 124, "resistivity_times_mean_free_path_along_worst_axis_1e-16_ohm_m2": null}, "structure": {"cell": {"a": 11.156, "c": 3.929}, "sites": [["Sc", "6h", 0.4946, 0.1482, 0.25], ["As", "2c", "1/3", "2/3", 0.25], ["Te", "6h", 0.3532, 0.311, 0.25]], "relaxed_in": "r²SCAN+rVV10", "starting_structure": "a calculated one from the Open Quantum Materials Database"}, "ground_state": {"method": "r²SCAN+rVV10", "program": "dft", "energy_above_hull_meV_per_atom": 80, "magnetic_order": "none"}, "notes_on_the_results": {"notes": ["The plasma frequency is 0.43 eV in the ab plane and 1.28 along c, with a root mean square of 0.82. On their own k-mesh, these sums have 0.074 states per eV and atom at the Fermi level.", "The resistivity times λ is 1000 × 10⁻¹⁶ Ω m² in the ab plane and 124 along c, with a harmonic mean of 299. A product of over 999 isn't given as a value, since it is only rough, and the k-mesh's noise can make it far too low.", "In this method it has few carriers, whose number rests on a slight overlap of the bands, so these figures are only rough.", "The remaining notes are on the crystal's structure and ground state.", "The ground state's bands, in r²SCAN+rVV10, touch or overlap only slightly, and that functional can close a real gap."]}, "run_times": {"this_property": ["r²SCAN+rVV10 single point with band energies, 20 runs (14 atoms, 160 k-points): from 12 s (bands at 35 k-points) to 2.5 min (bands at 1,008 k-points) on 16 vCPUs, summing to 24 min.", "BoltzTraP2, band interpolation and Boltzmann transport, 6 runs (14 atoms, 5 bands): from 2 s (35 irreducible k-points) to 59 s (3,026 irreducible k-points) on 4 vCPUs (Intel Xeon), summing to 76 s.", "BoltzTraP2, band interpolation and Boltzmann transport (14 atoms, 5 bands, 8,601 irreducible k-points): 5.8 min on 32 vCPUs (AMD EPYC).", "Together these used 9.5 vCPU-hours."]}}